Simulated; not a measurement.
{"step": "As–H → bare As + H on a nearby anion", "site": "a dangling bond on As, backed by one As, one Ga and one In", "place": "1.3 Å into the In₀.₅Ga₀.₅As from interface 1, the upper As-terminated (001) face of In₀.₅Ga₀.₅As under Al₂O₃", "stack": "Al₂O₃ on As-terminated In₀.₅Ga₀.₅As(001)", "series": ["the step X–H → bare X + H on a nearby anion (X is the site's own atom), at the dangling bonds in a stack of Al₂O₃ on As-terminated In₀.₅Ga₀.₅As(001)"], "model": "The clean cell has 247 atoms and is 11.8 × 11.7 Å in the plane. It repeats 20 Å of In₀.₅Ga₀.₅As and 12 Å of amorphous Al₂O₃, with no vacuum. The cell is a periodic stack of 20 Å of In₀.₅Ga₀.₅As(001), at its own r²SCAN lattice in the plane, and 12 Å of amorphous Al₂O₃, of about 3.2 g/cm³. The alloy is ordered, with In and Ga in alternate planes that are normal to the interface. The channel's two faces have 13 As–Al and 4 As–H bonds, and 4 As–As between their own atoms. The film has just enough oxygen to close every shell. The learned potentials NEP89 and PET-MAD melted the film and cooled it over about 110 ps, with restraints that kept the faces' chosen bonds, the layers and a small dipole, and kept it from crystallising. It was chosen from several such quenches for a clean gap and a weak field in the channel, in r²SCAN. r²SCAN made and undid 12 defects in it, to let it settle, and relaxed its atoms and its period. A real interface has many local structures, and this is only one model. Its faces' As was allowed to bond to the film's metal but not to O, which sets a large dipole. Seven As atoms there are threefold. In HSE06 the film's bands, and probably its defects' levels with them, lie 1.7 eV lower against the channel than on a cation-terminated (001) face, and the barrier for electrons is 1.1 eV in place of 2.8. Measured barriers are nearer the latter.", "method": "Plane-wave PAW DFT in our DFT code, with waves that fade out about a cutoff of 510 eV and end at 561, the one k-point (¼, ¼, ¼) and 0.01 eV of Gaussian smearing. A model of springs sketched routes for this step, with its possible partners and the sides from which they meet. A learned potential followed those, and proposed 4 routes. The meta-GGA r²SCAN took a single point at each one's top, and relaxed the ends of each, with all atoms free in a fixed lattice. It ran a climbing-image nudged elastic band of five inner images on 2 of them, and the one with about the lowest top is given, with a preference for the named bonds and for low ends. The screened hybrid HSE06 then relaxed that route's ends and band again. The values in the double range-separated hybrid HISS are single points on HSE06's structures. The values in the GGA RPBE are single points on r²SCAN's structures. The periodic images of each stage's fitted dipole are removed by this study's own model of layered dielectrics. Every functional's start, top and end were solved with a search for lower electronic states. This is one step at one site of one model, and another mechanism can be lower. The energies have no vibrations, tunnelling or temperature.", "known_errors": "Against 10 measured activation energies of H₂'s reaction with dangling bonds and of the H's loss, with zero-point terms, HSE06 was 0.35 eV off on average (16% of their size). That missed our marks, but beat predicting no change between like cases. The others' mean misses were: HISS 0.36 eV (17%), r²SCAN 0.39 eV (18%). At the Si and Ge of a channel, its barriers counted from H₂ in the gas were on average 0.33 eV too low (21%), and its energies to free an H atom 0.48 eV too high (18%). Some of the measured barriers count from H₂ dissolved in the oxide, which could move that first error by 0.1 eV (6%) either way. Those are all in Si, SiGe, SiC or SiO₂, and no other material's, passivant's or step's energy was checked. In 162 cases drawn at random, a wider search from another seed found a top over 0.1 eV lower in r²SCAN for 11, by up to 1.05 eV (65% of its barrier). In 124 cases, VASP's r²SCAN barrier on the same structures differed by 0.01 eV on average (0.9%).", "notes": ["In r²SCAN another route's end, with the products placed otherwise, lies 0.14 eV under this one's, so the barrier from there is that much higher."], "conventions": "The reaction energy is the end's less the start's. Each is this route's own local minimum, with the reactants or the products side by side, and their lowest form can lie well under it. Atoms keep their numbers in the clean stack, but for added ones and the site's own H, which follow those, and z runs across the layers. Each near atom is given in one periodic image, so a bond may cross the cell's edge. An IAO charge is an atom's charge in our DFT code's intrinsic atomic orbitals.", "bonds_in_HSE06": {"broken": ["As99–H248"], "formed": ["O170–H248", "O206–Al234"]}, "barrier_eV": {"HSE06": 1.87, "HISS": 2.2, "r²SCAN": 1.79, "RPBE": 1.43}, "reverse_barrier_eV": {"HSE06": 0.32, "HISS": 0.44, "r²SCAN": 0.23, "RPBE": 0.14}, "reaction_energy_eV": {"HSE06": 1.54, "HISS": 1.75, "r²SCAN": 1.56, "RPBE": 1.3}, "agreement_of_the_functionals": {"spread_of_the_barrier": "0.77 eV, or 41% of HSE06's barrier", "all_give_the_reaction_energy_one_sign": true}, "paths": {"HSE06": {"distance_along_it_angstrom": [0.0, 0.61, 1.33, 1.92, 2.58, 3.15, 3.8], "uncorrected_energy_eV": [0.0, 0.02, 0.19, 0.69, 1.87, 1.6, 1.57], "lengths_angstrom": {"As99–H248": [1.52, 1.52, 1.53, 1.56, 2.03, 2.55, 2.71], "O170–H248": [2.93, 2.83, 2.52, 2.07, 1.26, 1.0, 0.99], "O206–Al234": [2.58, 2.58, 2.57, 2.58, 2.57, 2.48, 2.26]}}, "r²SCAN": {"distance_along_it_angstrom": [0.0, 0.61, 1.28, 1.91, 2.53, 3.03, 3.62], "uncorrected_energy_eV": [0.0, 0.03, 0.18, 0.73, 1.79, 1.61, 1.58], "lengths_angstrom": {"As99–H248": [1.52, 1.52, 1.53, 1.58, 2.05, 2.5, 2.68], "O170–H248": [2.9, 2.79, 2.5, 2.02, 1.25, 1.02, 1.0], "O206–Al234": [2.57, 2.57, 2.55, 2.54, 2.52, 2.42, 2.24]}}}, "hydrogen's_vibrations_in_r²SCAN": {"moving_atoms_with_all_others_held": ["H248"], "harmonic_modes_per_cm": {"start": [501, 622, 2139], "top": ["1175i", 1021, 1158], "end": [789, 969, 3044]}, "zero_point_energy_to_add_eV": {"barrier": {"H": -0.067, "D": -0.047}, "reverse_barrier": {"H": -0.163, "D": -0.115}, "reaction_energy": {"H": 0.095, "D": 0.068}}}, "rates": {"about": "Estimates as (kT/h) exp(−barrier/kT), with any zero-point term above, and with no entropy or tunnelling. They are for atoms that already lie as at that end, so the supply of a reactant isn't in them. A barrier under 0.15 eV has none, nor has a path with no top between its ends, or an end that is held or that lies over a dip. The isotope ratio is from the harmonic partition functions of the modes above. An error of 0.1 eV is a factor of 18 at 125 °C, and of 6 at 400 °C.", "forward at 125 °C": {"log10_per_second": {"HSE06": -9.9, "HISS": -14.1, "r²SCAN": -8.9, "RPBE": -4.3}, "spread_in_decades": 9.8, "rate_over_that_with_D_for_every_moving_H": 2.1}, "forward at 400 °C": {"log10_per_second": {"HSE06": -0.4, "HISS": -2.8, "r²SCAN": 0.2, "RPBE": 2.9}, "spread_in_decades": 5.7, "rate_over_that_with_D_for_every_moving_H": 1.7}, "reverse at 125 °C": {"log10_per_second": {"HSE06": 10.9, "HISS": 9.4}, "spread_in_decades": 1.5, "rate_over_that_with_D_for_every_moving_H": 4.2}, "reverse at 400 °C": {"log10_per_second": {"HSE06": 12.0, "HISS": 11.1}, "spread_in_decades": 0.9, "rate_over_that_with_D_for_every_moving_H": 2.4}}, "electrons_in_HSE06": {"gap of In₀.₅Ga₀.₅As, eV": 0.52, "start": {"iao_charges": {"H248": -0.02, "As99": 0.06, "O170": -0.9}}, "top": {"iao_charges": {"H248": 0.25, "As99": -0.19, "O170": -0.79}}, "end": {"iao_charges": {"H248": 0.4, "As99": -0.28, "O170": -0.76}}}, "ends_in_HSE06": {"start": [{"atom": "H248", "bonds_angstrom": {"As99": 1.515}}, {"atom": "As99", "bonds_angstrom": {"H248": 1.515, "As104": 2.487, "Ga92": 2.586, "In91": 2.639}, "bond_angles_degrees": [97.1, 104.2, 106.8, 110.0, 115.7, 120.8]}, {"atom": "O170", "bonds_angstrom": {"Al200": 1.79, "Al119": 1.81, "Al185": 1.866}, "bond_angles_degrees": [92.2, 116.1, 135.7]}], "end": [{"atom": "H248", "bonds_angstrom": {"O170": 0.99}}, {"atom": "As99", "bonds_angstrom": {"Ga92": 2.514, "As104": 2.537, "In91": 2.629}, "bond_angles_degrees": [96.2, 102.0, 112.4]}, {"atom": "O170", "bonds_angstrom": {"H248": 0.99, "Al200": 1.928, "Al119": 1.933, "Al185": 2.204}, "bond_angles_degrees": [85.4, 102.5, 105.7, 111.6, 115.7, 130.3]}]}, "near_atoms_in_HSE06_angstrom": {"start": {"H248": [-0.91, -0.19, -0.98], "O170": [0.67, -0.35, 1.48], "As99": [-1.23, 0.11, -2.43], "Al200": [0.17, -2.03, 1.12], "Al185": [-0.89, -0.02, 2.46], "O229": [-1.57, -1.49, 1.67], "Al119": [2.17, 0.45, 2.08], "O217": [-2.28, 1.01, 1.92], "O128": [1.86, -2.7, 0.63], "O228": [-0.04, 1.53, 3.1], "O153": [-0.56, -3.21, -0.17], "O151": [3.48, -0.35, 1.16], "Ga92": [0.88, 0.99, -3.65], "As104": [-3.17, 1.6, -2.01], "O232": [2.77, 2.17, 2.09], "O215": [0.03, -3.11, 2.57], "Al180": [3.51, -2.12, 0.95], "O195": [2.13, -0.15, 3.79], "O140": [-0.73, -0.58, 4.16], "In91": [-2.3, -2.08, -3.44], "Al150": [0.61, 0.7, 4.63], "Al234": [-1.15, -1.78, 5.39], "O206": [-0.97, -4.19, 6.3]}, "top, those over 0.1 Å from the start": {"H248": [0.0, 0.0, 0.0], "O170": [0.49, -0.27, 1.13], "As99": [-0.87, 0.09, -1.83], "Al200": [0.06, -2.09, 1.03], "Al185": [-1.02, -0.06, 2.43], "Al119": [2.08, 0.49, 1.98], "O228": [-0.08, 1.44, 3.0], "O153": [-0.62, -3.28, -0.21], "O151": [3.37, -0.38, 1.1], "Ga92": [0.88, 0.93, -3.46], "As104": [-2.96, 1.58, -1.77], "O232": [2.69, 2.17, 2.01], "O195": [2.04, -0.2, 3.66], "In91": [-2.05, -1.89, -3.2]}, "end, those over 0.1 Å from the start": {"H248": [0.4, 0.17, 0.41], "O170": [0.67, -0.25, 1.26], "As99": [-1.01, 0.04, -1.92], "Al200": [0.1, -2.08, 1.04], "Al185": [-1.08, -0.05, 2.6], "O217": [-2.37, 1.0, 1.97], "O228": [-0.13, 1.43, 3.1], "Ga92": [0.76, 0.88, -3.5], "As104": [-3.05, 1.54, -1.87], "O140": [-0.75, -0.67, 4.21], "In91": [-2.11, -1.9, -3.3], "Al234": [-1.13, -1.96, 5.45], "O206": [-0.97, -4.08, 6.24]}}, "other_routes_in_r²SCAN": ["Its top lies 0.00 eV over the given one's."], "run_times": ["r²SCAN relaxation in our DFT code (247 atoms): 162 s on 16 vCPUs (AMD EPYC).", "r²SCAN single point with a search for lower states in our DFT code, 4 runs (247 atoms): 108 to 146 s each on 32 vCPUs (AMD EPYC).", "sketches of the reaction's routes from a model of springs, 2 runs: 4 to 6 s each on 2 vCPUs (AMD EPYC, Intel Xeon).", "searches for saddles and their ends with a learned potential, and not DFT (247 atoms): 23 s on one shared H100.", "r²SCAN single point in our DFT code, 8 runs (247 atoms): 89 to 218 s each on 16 vCPUs (AMD EPYC, Intel Xeon).", "r²SCAN relaxation of a reaction's end in our DFT code, 16 runs (247 atoms): 136 to 909 s each on 16 vCPUs (AMD EPYC, AMD EPYC 9755, Intel Xeon).", "r²SCAN elastic band in our DFT code, 6 runs (247 atoms): 481 to 2,485 s each on 32 vCPUs (AMD EPYC, Intel Xeon).", "HSE06 relaxation in our DFT code (247 atoms): 280 s on 32 vCPUs (AMD EPYC).", "HSE06 single point with a search for lower states in our DFT code (247 atoms): 54 s on one H200.", "HSE06 relaxation of a reaction's end in our DFT code, 2 runs (247 atoms): 393 to 504 s each on 32 vCPUs (Intel Xeon).", "HSE06 elastic band in our DFT code (247 atoms): 114 s on one H100.", "HSE06 single point with a search for lower states in our DFT code, 3 runs (247 atoms): 54 s each on one H100.", "HISS single point with a search for lower states in our DFT code, 3 runs (247 atoms): 67 to 84 s each on one H100.", "HISS single point with a search for lower states in our DFT code (247 atoms): 81 s on one H200.", "RPBE single point with a search for lower states in our DFT code, 4 runs (247 atoms): 78 to 319 s each on 32 vCPUs (AMD EPYC, Intel Xeon).", "r²SCAN displacements of hydrogen in our DFT code, 3 runs (247 atoms): 258 to 934 s each on 16 vCPUs (AMD EPYC, AMD EPYC 9755, Intel Xeon).", "search of the reaction's routes with the learned potential PET-MAD (247 atoms): 597 s on 16 vCPUs (AMD EPYC)."]}